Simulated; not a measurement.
{"formula": "Ba2InTaO6", "space_group": "Fm-3m", "property": "Seebeck coefficient against doping and temperature", "of": {"carriers": "holes"}, "method": {"name": "Boltzmann equation at a constant relaxation time, on r²SCAN's bands with spin–orbit coupling", "program": "The DFT code and BoltzTraP2 26.3.1"}, "notes": ["BoltzTraP2 interpolated the bands from 77 k-points that symmetry leaves distinct, and misses further points near the edges by about 1 meV.", "Each mass is that of one parabolic band with as many holes and the same conductivity or Seebeck coefficient.", "While one sign of carrier conducts, the coefficient depends on how the relaxation time changes with energy, and not on its length. The second set of values has scattering in proportion to the density of states, which in doped crystals missed measurements by more, nearly always falling short, and sometimes had the wrong sign.", "Doping only moves the Fermi level in the static crystal's bands, which is crude at 10²¹ per cm³. Phonon drag and polarons are left out, and whether the crystal can be so doped or so heated isn't calculated.", "The remaining notes are on the crystal's structure and ground state.", "In a wide-gap oxide of Ti, V, Nb, Ta, Mo or W, the gap in r²SCAN is typically 0 to 15% below the measured edge of absorption, by our tests."], "caution": "Some of these results are doubtful; see the notes after them.", "values": {"net_doping_per_cm3": [1e+18, 1e+19, 1e+20, 1e+21], "seebeck_coefficient_microvolt_per_K": {"300 K": [748, 550, 353, 166], "600 K": [827, 628, 430, 235], "900 K": [868, 670, 472, 275]}, "seebeck_coefficient_with_scattering_by_density_of_states_microvolt_per_K": {"300 K": [683, 485, 293, 131], "600 K": [781, 582, 385, 194], "900 K": [829, 631, 433, 238]}, "conductivity_over_relaxation_time_1e18_per_ohm_m_s": {"300 K": [0.013, 0.13, 1.3, 13], "600 K": [0.012, 0.12, 1.2, 11], "900 K": [0.01, 0.1, 1.0, 9.9]}, "fermi_level_below_the_valence_band_top_eV": {"300 K": [-0.15, -0.09, -0.03, 0.04], "600 K": [-0.37, -0.25, -0.13, 0.0], "900 K": [-0.61, -0.43, -0.25, -0.06]}, "conductivity_mass_in_electron_masses": {"300 K": [2.2, 2.2, 2.2, 2.2], "600 K": [2.4, 2.4, 2.4, 2.5], "900 K": [2.8, 2.8, 2.8, 2.8]}, "seebeck_mass_in_electron_masses": {"300 K": [7.2, 7.2, 7.2, 7.1], "600 K": [6.6, 6.6, 6.6, 6.5], "900 K": [6.1, 6.1, 6.1, 6.0]}, "highest_power_factor_over_relaxation_time_1e10_W_per_m_K2_s": {"300 K": 35, "600 K": 62, "900 K": 75}, "doping_at_that_power_factor_per_cm3": {"300 K": 1e+21, "600 K": 1e+21, "900 K": 1e+21}, "seebeck_coefficient_at_that_power_factor_microvolt_per_K": {"300 K": 166, "600 K": 235, "900 K": 275}, "gap_of_these_bands_eV": 4.75}, "structure": {"cell": {"a": 8.305}, "sites": [["Ba", "8c", 0.25, 0.25, 0.25], ["In", "4a", 0, 0, 0], ["Ta", "4b", 0.5, 0.5, 0.5], ["O", "24e", 0.2604, 0, 0]], "relaxed_in": "r²SCAN", "starting_structure": "a calculated one from the Materials Project"}, "ground_state": {"method": "r²SCAN", "program": "dft", "energy_above_hull_meV_per_atom": 0, "magnetic_order": "none"}, "notes_on_the_results": {"notes": ["The bands have a gap of 4.75 eV, against a gap of 4.80 eV without spin–orbit coupling.", "Within 0.3 eV of their top, the valence bands have maxima at Γ (one valley, shared by 2 bands), at Γ (one valley, 0.02 eV lower), at L (4 valleys, 0.13 eV lower) and at L (4 valleys, 0.25 eV lower). Valleys with a barrier of under 15 meV between them count as one.", "The highest power factor is sought among the dopings of 10¹⁷ to 10²¹ per cm³ that give the coefficient the carriers' own sign, and leave the Fermi level within 0.5 eV of the gap. At 300, 600 and 900 K it is still rising at one of those limits."], "on_the_method": {"known_error": "In our only tests with gaps over 1 eV in r²SCAN, on three oxides and TiCoSb, whose gaps reach 2.2 eV, it fell short of all 14 measured coefficients, typically by a third."}}, "run_times": {"this_property": ["r²SCAN+SOC single point with band energies (10 atoms, 4×4×4 k-mesh, bands at 20 k-points): 18 s on 4 vCPUs (AMD EPYC).", "r²SCAN+SOC single point with band energies (10 atoms, 4×4×4 k-mesh, bands at 77 k-points): 13 s on 16 vCPUs (AMD EPYC).", "BoltzTraP2, band interpolation and Boltzmann transport (10 atoms, 15 bands, 77 irreducible k-points): 8 s on 4 vCPUs (Intel Xeon).", "BoltzTraP2, band interpolation and search for valleys (10 atoms, 15 bands, 77 irreducible k-points): 3 s on 4 vCPUs (Intel Xeon).", "Together these used 5.4 vCPU-minutes."]}}